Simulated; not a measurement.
{"formula": "MgSnAs2", "space_group": "I-42d", "property": "point defect", "of": {"defect": "As on Sn's site"}, "method": {"name": "HSE06 supercell at one k-point, with the atoms held where r²SCAN+rVV10 left them after a search in PBEsol, and corrected for its size", "program": "VASP 6.6.1, with our DFT code for the band gap and the permittivities, and pydefect 0.10.1 for the correction", "known_error": "This sort of defect wasn't checked systematically, but donors' levels deeper than 0.1 eV were 0.3 eV from measured ones on average, and anion vacancies' 0.5 eV."}, "notes": ["Charges from +1 to −1 were calculated, in a supercell of 48 atoms whose images lie 11.3 Å apart. There, at one mean-value k-point, away from Γ, VASP relaxed eight defect structures with PBEsol, and then, with r²SCAN+rVV10, the best at each charge that the defect held. A relaxation stops, often at its first step in the second functional, once it is predicted to gain under 4 meV more in the first or 8 meV in the second, and that gain is counted. One that runs out of steps may have up to 50 meV left. The size correction (after Kumagai and Oba) uses a static permittivity of 11.7 to 12.5 by axis.", "Only the nearest neighbours are listed, so longer bonds may be left out."], "caution": "The crystal's structure or ground state is in some doubt; see the notes after the results.", "values": {"host_band_gap_eV": 1.3, "stable_charges": [1, 0], "transition_levels": [{"charges": "+1/0", "above_valence_band_eV": 1.04, "below_conduction_band_eV": 0.26}]}, "structure": {"cell": {"a": 6.072, "c": 11.871}, "sites": [["Mg", "4a", 0, 0, 0], ["Sn", "4b", 0, 0, 0.5], ["As", "8d", 0.2499, 0.25, 0.125]], "relaxed_in": "r²SCAN+rVV10", "starting_structure": "a calculated one from the Materials Project"}, "ground_state": {"method": "r²SCAN+rVV10", "program": "our DFT code", "energy_above_hull_meV_per_atom": 0, "magnetic_order": "none"}, "notes_on_the_results": {"notes": ["VASP then ran HSE06 on three of the defect's structures and on the perfect cell, with the atoms held. Those are the states that were stable in r²SCAN or might become so, and the hybrid hasn't tested any other charge. The valence-band top is the perfect cell's highest level, moved by r²SCAN's step from its k-point to the true top, and the gap of 1.3 eV is HSE06's by our DFT code. These values leave out spin–orbit coupling, which narrows the ground state's gap by 0.07 eV.", "As the Fermi level rises through the gap, the defect's charge goes from +1 to 0. (+1/0) lies 1.04 eV above the valence-band top and 0.26 eV below the conduction-band bottom. No negative state was found to be stable in the gap (though the crossing (0/−1) lies only 0.12 eV inside the conduction band).", "Counting from the valence-band top, the study from r²SCAN+rVV10's energies, in the same gap, has (+1/0) at 0.87 eV; (0/−1) at 1.29 eV.", "At a charge of +1, it has 4 As at 2.46 Å, where Sn had 4 As at 2.61 Å. At a charge of 0, with one unpaired electron and 79% of the atoms' spin on five As, it has 4 As at 2.53 Å, where Sn had 4 As at 2.61 Å.", "The remaining notes are on the crystal's structure and ground state.", "At its size, the gap in r²SCAN+rVV10 is typically 20 to 40% too narrow, by our tests, and can be under half the real one."]}, "run_times": {"this_property": ["Our DFT code, r²SCAN single point, 2 runs (8 atoms): 5 s (75 k-points) and 12 s (200 k-points) on 4 vCPUs.", "Our DFT code, r²SCAN single point with band energies, 3 runs (8 atoms): from 8 s (5×5×5 k-mesh, bands at 4 k-points) to 23 s (75 k-points, bands at 49 k-points) on 4 vCPUs, summing to 48 s.", "Our DFT code, HSE06 single point with band energies (8 atoms, 75 k-points, bands at 2 k-points): 52 s on 16 vCPUs (AMD EPYC).", "Our DFT code, r²SCAN DFPT Γ-point phonons, permittivity and Born charges with their ground state (8 atoms, 5×5×5 k-mesh, 9×9×9 k-mesh for the density and further k-points of its own for the field's response): 73 s on 16 vCPUs (AMD EPYC).", "pydefect, finite-size charge corrections, 16 runs: 2 to 3 s each on 4 vCPUs (AMD EPYC), summing to 37 s.", "Its runs, timed or not, include those on the perfect crystal, and the semilocal search for the defect's structures."]}}